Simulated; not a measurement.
{"formula": "Y5ScMg4", "space_group": "P4/mmm", "property": "surface energy and work function", "of": {"face": "(1 0 0)", "terminations": ["Sc0.5Mg1.5 (out of ScMg4), with 5 Y at 1.88 Å beneath it as cut", "Sc0.5Mg2.5 (out of ScMg4), with 5 Y at 1.88 Å beneath it as cut"]}, "method": {"name": "r²SCAN on a slab", "program": "dft", "known_error": "In our r²SCAN tests on four faces of Fe and Ni, work functions were 0.25 to 1.0 eV too low, and Fe's mean surface energy matched measurement; other magnets' are untested."}, "notes": ["The slab was started in the crystal's magnetic order, and no other was tried at the face.", "The surface stress is rough: in our test on one face of a metal, it went from 0.8 to 1.9 N/m with the mesh and the thickness.", "The moments are sizes, for each element's outermost atoms, however deep those lie. Each is within a sphere whose radius is about 0.4 of its atom's shortest bond, so a change in that bond at the face changes the value by that alone.", "The cut shares one plane's atoms unevenly between the two sides, and a face that ends in a whole plane can have very different values.", "The cut breaks 21.4 Y–Mg (3.29 to 3.32 Å), 6.7 Y–Y (3.75 Å), 5.3 Y–Sc (3.38 Å) and 1.3 Sc–Sc (3.75 Å) bonds per nm², for the two new faces together.", "The slab's two sides differ, so its energy and stress are their means, and any pair of numbers is in the order of the terminations.", "The slab is bare and stoichiometric. A learned potential (PET-OMat) chose its cut and starting positions, from which r²SCAN relaxed it, with its middle held. A reconstruction may have been missed, and no other thickness was tried.", "The remaining notes are on the crystal's structure and ground state.", "r²SCAN can give a metal moments that are too large, or that the real one lacks, and can choose the wrong order."], "values": {"mean_surface_energy_J_per_m2": 1.06, "work_function_eV": [3.21, 3.39], "mean_tensile_surface_stress_averaged_over_directions_N_per_m": 1.2, "outer_atoms_move_out_from_slab_middle_A": [{"Sc": -0.33, "Mg": 0.04}, {"Sc": -0.34, "Mg": 0.08}], "moment_within_spheres_of_topmost_atoms_μB": [{"Sc": 0.75}, {"Sc": 0.75}], "their_moment_within_spheres_in_the_crystal_μB": [{"Sc": 0.4}, {"Sc": 0.4}]}, "structure": {"cell": {"a": 3.753, "c": 19.921}, "sites": [["Y", "1a", 0, 0, 0], ["Y", "2g", 0, 0, 0.1957], ["Y", "2g", 0, 0, 0.3947], ["Sc", "1d", 0.5, 0.5, 0.5], ["Mg", "2h", 0.5, 0.5, 0.0982], ["Mg", "2h", 0.5, 0.5, 0.2949]], "relaxed_in": "r²SCAN", "starting_structure": "a calculated one from the Alexandria database", "slab": {"atoms": 60, "thickness_A": 11.3, "surface_cell": {"a": 3.75, "b": 39.84, "gamma": 90.0}}}, "ground_state": {"method": "r²SCAN", "program": "dft", "energy_above_hull_meV_per_atom": 21, "magnetic_order": "antiferromagnetic"}, "notes_on_the_results": {"notes": ["Another cut of this face gives 1.02 J/m², as the mean of its two sides."]}, "run_times": {"this_property": ["The learned potential PET-OMat, first guess at the structure, which DFT may not use (20 atoms): 12 s on 4 vCPUs (AMD EPYC).", "The learned potential PET-OMat, screening and relaxations of candidate slabs, 4 runs: from 24 s (at most 96 atoms, 1 face) to 3.2 min (at most 96 atoms, 11 faces) on 16 vCPUs (Intel Xeon), summing to 5.4 min.", "r²SCAN relaxation in a fixed cell, 8 runs (spin-polarised, cell with vacuum): from 3.5 min (20 atoms, 100 k-points, 4 steps) to 55 min (60 atoms, 10 k-points, 6 steps) on 16 vCPUs (Intel Xeon), summing to 2.1 h.", "r²SCAN single point, 9 runs (spin-polarised): from 81 s (20 atoms, 450 k-points) to 40 min (60 atoms, 30 k-points, cell with vacuum) on 16 vCPUs (Intel Xeon), summing to 1.9 h.", "Together these used 66 vCPU-hours.", "These runs were for 6 cuts of its faces together."]}}